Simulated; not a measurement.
{"formula": "AgSO3F", "space_group": "P2_1", "property": "point defect", "of": {"defect": "Li on Ag's site", "site": ["Ag", "2a", 0.2074, 0, 0.1942]}, "method": {"name": "r²SCAN supercell at one k-point, searched from several starting structures in PBEsol, corrected for its size, and set against HSE06's band edges", "program": "VASP 6.6.1, with our DFT code for the band edges and the permittivity, and pydefect 0.10.1 for the correction", "known_error": "This sort of defect wasn't checked systematically, but donors' levels deeper than 0.1 eV were 0.4 eV from measured ones on average, and anion vacancies' 0.6 eV; formation energies were 0.5 eV off for Schottky and Frenkel pairs, nearly all in halides, and a like calculation of neutral oxygen vacancies was 0.8 eV off."}, "notes": ["An electron that might trap itself beside it wasn't sought. Only the nearest neighbours are listed, so longer bonds may be left out.", "The remaining notes are on the crystal's structure and ground state.", "r²SCAN puts Cu's and Ag's filled d levels too high, so such a compound's gap is typically 0.8 to 1.5 eV too narrow, and can close."], "caution": "Some of these results are doubtful; see the notes after them.", "values": {"stable_charges": null, "transition_levels": null, "formation_energy_with_fermi_level_at_valence_band_top_eV": null, "formation_energy_with_fermi_level_in_mid_gap_eV": null}, "structure": {"cell": {"a": 5.402, "b": 8.205, "c": 7.57, "beta": 94.94}, "sites": [["Ag", "2a", 0.2074, 0, 0.1942], ["Ag", "2a", 0.2076, 0.5253, 0.2227], ["S", "2a", 0.2742, 0.2844, 0.6511], ["S", "2a", 0.3231, 0.7619, 0.8228], ["O", "2a", 0.0593, 0.2676, 0.7523], ["O", "2a", 0.2156, 0.6151, 0.8896], ["O", "2a", 0.2201, 0.9144, 0.8791], ["O", "2a", 0.2632, 0.4164, 0.5261], ["O", "2a", 0.4067, 0.2599, 0.1705], ["O", "2a", 0.488, 0.7646, 0.2457], ["F", "2a", 0.2396, 0.7582, 0.6177], ["F", "2a", 0.2587, 0.1233, 0.5315]], "relaxed_in": "r²SCAN", "starting_structure": "a calculated one from the Materials Project"}, "ground_state": {"method": "r²SCAN", "program": "our DFT code", "energy_above_hull_meV_per_atom": 0, "magnetic_order": "none"}, "notes_on_the_results": {"notes": ["Charges from +2 to −2 were calculated, in a supercell of 72 atoms whose images lie 9.7 Å apart. There, at one mean-value k-point, away from Γ, VASP relaxed 16 defect structures with PBEsol, and then, with r²SCAN, the best at each charge that the defect held. A relaxation stops, often at its first step in the second functional, once it is predicted to gain under 4 meV more in the first or 8 meV in the second, and that gain is counted. One that runs out of steps may have up to 50 meV left. The size correction (after Kumagai and Oba) uses a static permittivity of 5.6 to 6.3 by axis. Of two sites it is on the one that is lowest at a charge of 0, by 0.10 eV in PBEsol. Its other charges were started only there, and on another site its levels may differ.", "The band edges are HSE06's, by our DFT code, 4.4 eV apart. Aligned by the mean electrostatic potential, HSE06's valence-band top lies 0.96 eV below r²SCAN's, and its conduction-band bottom 0.57 eV above r²SCAN's, whose gap is 2.86 eV with the supercell's settings. Unless it is said below, a deep level stays put while those edges move, so its depth changes by that edge's shift.", "The defect's levels aren't settled, since at a charge of −2 the whole cell rearranged. Started from the same rearrangement, the perfect supercell gains nothing that matters in PBEsol, so the rearrangement is the defect's own, and reaches too far for this cell.", "The study goes on without counting those runs of the defect, so none of the numbers below is settled. That leaves no calculated state at a charge of −2, though one there may be stable. It may lie far lower, so any formation energy below may be far too high, and any charge beyond those that were calculated is a guess. As the Fermi level rises through the gap, the defect's charge goes from +1 to 0, then −1. (+1/0) lies 1.10 eV above the valence-band top and 3.30 eV below the conduction-band bottom: its hole traps itself on a single Ag (one with 5 O neighbours). That comes from the closed shell's own orbital, counted from the band edge, which avoids the self-interaction that spreads such a carrier. This level moves with that edge, so HSE06's shift is no part of its depth. This study doesn't try the perfect crystal, which may trap a hole as deeply by itself. (0/−1) lies 4.07 eV above the valence-band top and 0.33 eV below the conduction-band bottom.", "At a charge of 0, it has 5 O at 2.05 to 2.43 Å, where Ag had 5 O at 2.40 to 2.50 Å and 1 F at 2.74 Å (of which 1 F is now 2.94 Å away), and lies 0.3 Å off the site. At a charge of −1, with one unpaired electron and 68% of the atoms' spin on two Ag, it has 5 O at 1.90 to 2.46 Å, where Ag had 5 O at 2.40 to 2.50 Å and 1 F at 2.74 Å (of which 1 F is now 3.18 Å away), and lies 0.6 Å off the site, and 2 O atoms have moved 1.2 to 1.4 Å towards the defect's site. At a charge of +1 the defect has the trapped hole. 76% of its orbital is on one Ag. The Ag's 5 bonds to O, of 2.44 to 2.50 Å, change by between −0.28 and +0.04 Å. The Ag moves 0.18 Å relative to those neighbours.", "Formation energy, not settled: 0.19 eV with the Fermi level in mid-gap (−0.91 eV at the valence-band top and −0.14 eV at the conduction-band bottom), under the conditions of growth that favour the defect most, with chemical potentials, counted from the elements at 0 K, of −3.95 eV for Li and −0.17 eV for Ag, in equilibrium with solid LiSO₃F from the Materials Project. Where the energy is below zero, the defect would form until it had moved the Fermi level.", "At a charge of +1 the defect can capture an electron from the conduction-band bottom, which frees 3.30 eV. Its luminescence isn't settled, since its levels aren't, so these numbers are only for information. The atoms then move, by 5.7 amu^½ Å in mass-weighted distance, and give 1.21 eV to phonons, so the emission peaks at 2.09 eV. Of that relaxation, 0.30 eV is the correction for the cell's size, mostly for the ions' polarisation beyond it. The motion and its forces are only those within the cell. By the forces that set off that motion, the phonons' mean energy is 66 meV, and so the Huang–Rhys factor is 18. That makes the band 0.66 eV wide at half its height in the cold, and 0.72 eV at 300 K. The two states' parabolas cross 0.90 eV up, which is the classical barrier to capture without light. Any error in HSE06's gap passes into these energies.", "At a charge of −2 at least one starting structure didn't settle, or rearranged the whole cell, and is left out. (0/−1) lies inside r²SCAN's own conduction band, and is in the gap only if it really stays put while that edge moves to HSE06's.", "These further numbers aren't settled. A state at a charge of −2 isn't counted, since the whole cell rearranged. If it is counted, then by r²SCAN's own states, at 0, −1 and −2, without the trapped one, (0/−2) lies 0.80 eV below the conduction-band bottom."]}, "run_times": {"this_property": ["Our DFT code, r²SCAN single point (24 atoms, 36 k-points): 24 s on 4 vCPUs (Intel Xeon 6975P-C).", "Our DFT code, HSE06 single point with band energies (24 atoms, 36 k-points, bands at 1 k-point): 2.5 min on 16 vCPUs (AMD EPYC).", "Our DFT code, r²SCAN single point with band energies (24 atoms, 60 k-points, bands at 4 k-points): 18 s on 4 vCPUs (AMD EPYC 9R45).", "Our DFT code, r²SCAN DFPT Γ-point phonons, permittivity and Born charges with their ground state (24 atoms, 36 k-points, further k-points of its own for the field's response): 7 s on one H100 GPU.", "pydefect, finite-size charge corrections, 22 runs: 2 to 4 s each on 4 vCPUs, summing to 63 s.", "Its runs, timed or not, include those on the perfect crystal, and any on an element, but not those behind its hull of competing phases."]}}